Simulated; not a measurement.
{"material": "amorphous Si₇₉Al₁₁Mg₁₀ oxide", "family": "silicate glasses and oxynitrides", "design": {"base": "Si", "second": "Al", "second_percent": 11, "third": "Mg", "third_percent": 10, "fourth": null, "fourth_percent": 0, "nitrogen": 0}, "nominal_atomic_percent": {"Al": 3.87, "Mg": 3.51, "O": 64.85, "Si": 27.77}, "method": "One cell of this glass, which learned potentials quenched from the melt and DFT then relaxed. One cell's values scatter about the glass's. Springs kept the hot anions from pairing. So fast a quench leaves more disorder than a real glass has, and the composition may really crystallise or unmix. VASP then calculated the cells in r²SCAN+rVV10 at one k-point, without spin. A cell counts as relaxed if no force is over 0.15 eV/Å. A learned potential proposes how the ions follow a strain or a field, and directions in which it slides are pinned. That can leave one cell's modulus a fifth too high. The moduli are Voigt's averages, an upper bound. Neighbours are counted within 1.32 times the cation's usual distance to its three nearest anions, and their means are over the cations. The mean bond length averages each kind of bond's median. The formation energy is from the elements' crystals and molecules, whose runs had their own cutoff and k-meshes, with no correction. The electrons' responses are plain r²SCAN's. The spectrum is of independent electrons on a finer mesh, with the empty bands raised by HSE06's shift. Tauc's line is fitted where α is 30,000 to 200,000 per cm, and no gap is given where it ends well below the cells' lowest transitions. The index is at 633 nm, from ε∞ in a finite field, with that spectrum's dispersion.", "check_against_measurements": {"summary": "Against measurements on dense films and bulk glasses of oxides and oxynitrides, this method's mean error, and its root-mean-square error in a change, were: density 1% low and 5% (45 cases); Young's modulus 18% low and 21% (29 cases); index 1% high and 3% (34 cases); dielectric constant κ 3% low and 37% (76 cases); Tauc gap 13% low and 23% (31 cases, and 1 with no value). Over amorphous materials of all sorts, they were 1% high and 2% for 50 bond lengths, and 1% high and 13% for 53 coordination numbers. No formation energy or thermal conductivity was compared.", "properties": {"density": {"bar": "met", "least_change_taken_as_resolved": "12%"}, "Young's modulus": {"bar": "missed, with an error in a change of 21% (23% among films), against a bar of 11% and 64% for predicting no change", "least_change_taken_as_resolved": "26%"}, "refractive index": {"bar": "missed, with an error in a change of 4.1% among films, against a bar of 3.5% and 19% for predicting no change", "least_change_taken_as_resolved": "7%"}, "dielectric constant κ": {"bar": "missed, with an error in a change of 37% (45% among films), against a bar of 15% and 90% for predicting no change", "least_change_taken_as_resolved": "45%"}, "Tauc gap": {"bar": "missed, with an error in a change of 23%, against a bar of 9% and 39% for predicting no change", "least_change_taken_as_resolved": "26%"}, "mean bond length": {"bar": "missed, with an error in a change of 2.7% among films, against a bar of 2% and 22% for predicting no change", "least_change_taken_as_resolved": "4%"}, "mean coordination number": {"bar": "missed, with an error in a change of 13% (15% among films), against a bar of 10% and 69% for predicting no change", "least_change_taken_as_resolved": "17%"}}}, "atoms_in_the_cell": {"Al": 4, "Mg": 4, "O": 66, "Si": 28}, "density_g_per_cm3": 2.379, "youngs_modulus_gpa": 74.468, "mean_coordination": 4.083, "mean_bond_length_angstrom": 1.688, "formation_energy_ev_per_atom": -2.95, "static_dielectric_constant": 4.772, "refractive_index": 1.507, "tauc_gap_ev": 6.665, "bulk_modulus_gpa": 50.259, "shear_modulus_gpa": 29.715, "electronic_dielectric_constant": 2.244, "hse06_gap_between_levels_at_gamma_ev": 5.331, "failures": [], "structure_from_the_learned_potential": {"cubic_cell_side_angstrom": 11.288, "positions_angstrom": {"Al": [[10.094, 4.474, 2.411], [10.121, 4.52, 9.44], [4.981, 10.374, 0.38], [6.461, 7.758, 10.547]], "Mg": [[7.372, 6.438, 2.304], [2.826, 1.116, 10.219], [0.775, 10.365, 7.877], [7.806, 3.261, 1.991]], "O": [[9.936, 4.075, 7.608], [2.547, 7.099, 6.553], [1.993, 0.216, 3.366], [7.487, 6.828, 0.416], [9.127, 5.811, 5.641], [8.815, 10.31, 1.282], [8.5, 5.033, 2.565], [3.182, 1.965, 5.64], [1.485, 11.136, 9.718], [6.314, 9.308, 6.107], [3.23, 5.484, 9.813], [7.506, 3.452, 7.803], [6.416, 0.119, 1.223], [9.052, 2.49, 5.768], [6.147, 1.397, 8.493], [4.795, 6.34, 5.391], [10.638, 8.736, 2.61], [7.81, 7.686, 6.894], [11.063, 4.011, 5.261], [4.473, 1.063, 2.938], [9.809, 2.932, 3.229], [3.754, 0.705, 7.954], [9.038, 1.287, 7.995], [9.703, 2.879, 9.834], [0.527, 8.59, 7.424], [6.926, 2.016, 3.071], [5.526, 8.814, 0.167], [4.587, 0.175, 10.291], [4.183, 10.805, 5.558], [0.06, 5.629, 2.729], [6.297, 10.804, 3.91], [4.105, 3.951, 1.568], [10.357, 3.718, 0.833], [0.53, 4.899, 9.646], [5.683, 10.056, 8.289], [2.802, 1.469, 1.074], [1.703, 11.278, 6.535], [5.341, 6.094, 2.895], [7.058, 8.232, 9.065], [11.221, 9.924, 0.315], [8.631, 1.675, 0.772], [0.04, 10.122, 4.708], [1.623, 3.589, 2.162], [0.185, 6.041, 6.928], [1.731, 5.662, 0.615], [5.085, 3.768, 8.941], [2.78, 5.735, 3.038], [8.729, 5.45, 9.872], [5.941, 5.948, 10.119], [4.381, 3.863, 4.142], [8.236, 10.152, 7.751], [7.979, 11.253, 10.219], [0.586, 7.613, 4.876], [3.622, 10.382, 1.461], [7.116, 4.084, 0.364], [9.342, 8.323, 4.796], [10.365, 10.769, 9.209], [11.073, 1.204, 11.228], [0.037, 1.444, 4.757], [4.686, 6.204, 7.875], [3.244, 4.522, 6.403], [5.402, 2.996, 6.428], [10.849, 0.078, 2.523], [4.926, 8.619, 4.057], [7.152, 7.093, 4.289], [2.377, 3.31, 10.842]], "Si": [[10.817, 8.657, 4.249], [1.875, 4.901, 10.476], [3.164, 0.504, 6.385], [0.95, 7.425, 6.483], [7.471, 5.382, 10.859], [4.032, 3.318, 5.632], [6.004, 2.895, 7.918], [0.445, 0.163, 3.893], [7.008, 9.034, 7.648], [5.116, 0.155, 8.713], [8.877, 2.741, 7.355], [7.973, 0.19, 0.541], [9.964, 2.399, 0.036], [8.359, 7.252, 5.491], [6.065, 0.75, 2.897], [4.722, 5.326, 9.216], [0.084, 11.086, 10.485], [1.48, 5.254, 2.175], [10.285, 2.674, 4.712], [8.815, 11.188, 8.79], [3.741, 6.061, 6.574], [10.381, 10.054, 1.699], [5.504, 7.133, 4.23], [10.405, 5.061, 6.289], [4.169, 4.891, 2.927], [3.171, 0.366, 2.292], [2.767, 3.093, 1.148], [5.411, 9.931, 4.971]]}}, "structure_relaxed_by_dft": {"cubic_cell_side_angstrom": 11.263, "positions_angstrom": {"Al": [[10.065, 4.48, 2.399], [10.1, 4.513, 9.409], [4.968, 10.352, 0.383], [6.454, 7.733, 10.542]], "Mg": [[7.363, 6.457, 2.308], [2.824, 1.146, 10.178], [0.783, 10.355, 7.872], [7.786, 3.258, 1.993]], "O": [[9.922, 4.065, 7.587], [2.545, 7.096, 6.546], [1.991, 0.207, 3.369], [7.486, 6.804, 0.421], [9.104, 5.782, 5.621], [8.786, 10.287, 1.283], [8.466, 5.031, 2.541], [3.168, 1.963, 5.612], [1.497, 11.117, 9.692], [6.308, 9.272, 6.085], [3.226, 5.476, 9.803], [7.494, 3.456, 7.788], [6.395, 0.126, 1.218], [9.032, 2.497, 5.748], [6.134, 1.389, 8.476], [4.788, 6.325, 5.379], [10.598, 8.709, 2.606], [7.775, 7.636, 6.895], [11.053, 4.007, 5.241], [4.468, 1.062, 2.938], [9.778, 2.937, 3.211], [3.74, 0.709, 7.928], [9.011, 1.281, 7.968], [9.688, 2.87, 9.801], [0.517, 8.583, 7.415], [6.93, 2.008, 3.075], [5.536, 8.797, 0.19], [4.572, 0.169, 10.27], [4.181, 10.787, 5.536], [0.055, 5.622, 2.748], [6.298, 10.769, 3.891], [4.101, 3.941, 1.551], [10.341, 3.729, 0.823], [0.528, 4.895, 9.609], [5.656, 10.028, 8.251], [2.797, 1.457, 1.072], [1.69, 11.248, 6.504], [5.34, 6.082, 2.881], [7.031, 8.217, 9.061], [11.201, 9.903, 0.317], [8.62, 1.672, 0.768], [0.024, 10.101, 4.702], [1.625, 3.576, 2.18], [0.184, 6.034, 6.917], [1.711, 5.638, 0.623], [5.073, 3.759, 8.927], [2.784, 5.725, 3.04], [8.705, 5.432, 9.837], [5.929, 5.936, 10.114], [4.388, 3.852, 4.127], [8.22, 10.117, 7.729], [7.949, 11.226, 10.191], [0.588, 7.594, 4.865], [3.616, 10.347, 1.467], [7.096, 4.048, 0.35], [9.316, 8.302, 4.807], [10.346, 10.756, 9.195], [11.066, 1.212, 11.209], [0.04, 1.452, 4.743], [4.681, 6.198, 7.865], [3.234, 4.514, 6.39], [5.392, 2.986, 6.413], [10.818, 0.081, 2.519], [4.906, 8.602, 4.036], [7.136, 7.078, 4.284], [2.359, 3.297, 10.819]], "Si": [[10.786, 8.634, 4.245], [1.865, 4.891, 10.454], [3.152, 0.503, 6.357], [0.948, 7.418, 6.473], [7.457, 5.357, 10.837], [4.024, 3.313, 5.614], [5.994, 2.89, 7.904], [0.443, 0.163, 3.89], [6.988, 9.001, 7.634], [5.097, 0.15, 8.692], [8.86, 2.739, 7.336], [7.95, 0.195, 0.535], [9.949, 2.401, 0.035], [8.333, 7.222, 5.489], [6.06, 0.749, 2.89], [4.714, 5.317, 9.204], [0.097, 11.067, 10.466], [1.475, 5.245, 2.19], [10.263, 2.676, 4.692], [8.796, 11.159, 8.766], [3.735, 6.053, 6.564], [10.353, 10.031, 1.698], [5.488, 7.119, 4.218], [10.39, 5.047, 6.272], [4.171, 4.879, 2.911], [3.167, 0.358, 2.294], [2.758, 3.08, 1.15], [5.406, 9.906, 4.954]]}}, "run_times": ["melt and quench on the learned potential PET-MAD-S 1.6 (with VASP's single points, to correct its pressure), 6 runs (100 to 102 atoms): 3,183 to 8,749 s each on 4 vCPUs (AMD EPYC, Intel Xeon).", "r²SCAN+rVV10 relaxation in VASP, 6 runs (100 to 102 atoms): 252 to 607 s each on 16 vCPUs (AMD EPYC).", "r²SCAN response to a field in VASP, 4 runs (100 to 102 atoms): 1,159 to 1,453 s each on 16 vCPUs (AMD EPYC, Intel Xeon).", "r²SCAN response to a field in VASP (again, by damped steps, as the Born charges had missed their sum rule), 3 runs (100 to 102 atoms): 2,326 to 2,534 s each on 16 vCPUs (AMD EPYC).", "r²SCAN+rVV10 force constants in VASP, 4 runs (100 to 102 atoms): 354 to 738 s each on 16 vCPUs (AMD EPYC).", "r²SCAN+rVV10 elastic constants in VASP, 6 runs (100 to 102 atoms): 497 to 924 s each on 16 vCPUs (AMD EPYC, Intel Xeon).", "HSE06 levels in VASP, 4 runs (100 to 102 atoms): 102 to 164 s each on 16 vCPUs (AMD EPYC, Intel Xeon).", "r²SCAN optical spectrum in VASP, 4 runs (100 to 102 atoms): 374 to 702 s each on 16 vCPUs (AMD EPYC)."]}